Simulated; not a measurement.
{"formula": "Ca5Ag2Sb", "space_group": "I4/mcm", "property": "relaxed structure and formation energy", "method": {"name": "r²SCAN", "program": "dft", "known_error": "On alloys and other crystals with few anions or none in our tests, it missed measured formation enthalpies by 0.05 eV per atom and volumes by 1.5% on average. Its competing phases and elements may have used any of our builds. Put on one zero, their energies agreed within 0.13 meV per atom in nine of ten, but about one magnetic run in fifty ended in another state."}, "notes": ["A learned potential took the relaxation's first steps, and DFT finished it. No distortion of lower symmetry was looked for, except any that an order of spins or orbitals brings, so the crystal may be unstable against one.", "The values with spin–orbit coupling rest on a further run, with no atom moved and the spins started along c. All the others leave it out.", "The hull is built from a list of measured and predicted phases of these elements, in the same method. Most of those were relaxed by a learned potential and then loosely by DFT, which in a few left the potential's cell as it was.", "In our tests the cohesive energies of 22 transition metals missed by 0.4 eV per atom on average, and a compound carries its elements' errors in proportion.", "The states at the Fermi level are averaged over about 0.1 eV.", "A label such as Ca1 counts that element's sites, in the structure's order.", "The formation energy is relative to fcc Ca, fcc Ag and rhombohedral Sb.", "Our list of phases has no other structure of this formula, so none was compared."], "caution": "Some of these results are doubtful; see the notes after them.", "values": {"formation_energy_eV_per_atom": -0.535, "energy_above_hull_meV_per_atom": 35, "cohesive_energy_eV_per_atom": 2.87, "band_gap_eV": 0.0, "states_at_fermi_level_per_eV_per_atom": 0.49, "unenhanced_sommerfeld_coefficient_mJ_per_K2_per_mol_of_atoms": 1.15, "density_g_per_cm3": 3.75, "volume_Å3_per_atom": 29.75, "magnetic_order": "ferromagnetic", "kind_of_order_is_decided_in_this_method": true, "net_moment_μB_per_formula_unit": 0.47, "formation_energy_with_spin_orbit_eV_per_atom": -0.535, "band_gap_with_spin_orbit_eV": 0.0, "states_at_fermi_level_with_spin_orbit_per_eV_per_atom": 0.49, "dimensions_of_bonding": 3, "is_polar": false, "nearest_neighbours_Å": {"Ag–Ag": 2.79, "Ca–Ag": 3.17, "Ca–Sb": 3.37}, "neighbours": {"Ca1": "4 Ag at 3.18 Å, 8 Ca at 3.66 Å and 2 Sb at 3.71 Å", "Ca2": "3 Ag (1 at 3.17 and 2 at 3.18 Å), 2 Sb at 3.37 Å and 4 Ca (3 at 3.66 and 1 at 3.84 Å)", "Ag": "1 Ag at 2.79 Å and 8 Ca (2 at 3.17 and 6 at 3.18 Å)", "Sb": "10 Ca (8 at 3.37 and 2 at 3.71 Å)"}, "lowest_mixture_of_other_formulas": [{"formula": "Ca5Ag3", "space_group": "I4/mcm", "share_of_atoms": 0.667, "formation_energy_eV_per_atom": -0.257, "structure_is_from": "the Materials Project"}, {"formula": "Ca5Sb3", "space_group": "Pnma", "share_of_atoms": 0.333, "formation_energy_eV_per_atom": -1.194, "structure_is_from": "the Materials Project"}], "energy_above_that_mixture_meV_per_atom": 35}, "structure": {"cell": {"a": 8.012, "c": 14.827}, "sites": [["Ca", "4c", 0, 0, 0], ["Ca", "16l", 0.1694, 0.6694, 0.1431], ["Ag", "8h", 0.3769, 0.8769, 0], ["Sb", "4a", 0, 0, 0.25]], "relaxed_in": "r²SCAN", "before_relaxation": {"source": "a calculated one from the Alexandria database", "space_group": "I4/mcm", "cell": {"a": 8.046, "c": 14.875}, "sites": [["Ca", "4c", 0, 0, 0], ["Ca", "16l", 0.1687, 0.6687, 0.1437], ["Ag", "8h", 0.3743, 0.8743, 0], ["Sb", "4a", 0, 0, 0.25]]}}, "notes_on_the_results": {"notes": ["DFT often gives a metal weak moments that the real one lacks, so this one's may not be real."]}, "run_times": {"relaxation_and_ground_state": ["The learned potential PET-MAD, first guess at the structure, which DFT may not use (16 atoms): 11 s on 4 vCPUs (Intel Xeon).", "r²SCAN single point, 7 runs (16 atoms): from 16 s (200 k-points) to 48 s (75 k-points, spin-polarised, light settings) on 4 vCPUs, summing to 2.6 min.", "r²SCAN single point, 5 runs (16 atoms, spin-polarised): from 21 s to 58 s (both of those: 75 k-points, light settings) on 16 vCPUs, summing to 2.8 min.", "r²SCAN relaxation, 3 runs (16 atoms): from 12 s (75 k-points, 4 steps) to 43 s (75 k-points, spin-polarised, 5 steps) on 16 vCPUs (Intel Xeon), summing to 79 s.", "r²SCAN single point with band energies (16 atoms, 200 k-points, bands at 61 k-points, spin-polarised): 33 s on 16 vCPUs (AMD EPYC).", "r²SCAN single point with density of states (16 atoms, 75 k-points, 600-point k-mesh for the density of states, spin-polarised): 34 s on 16 vCPUs (AMD EPYC).", "r²SCAN+SOC single point with density of states (16 atoms, 75 k-points, 600-point k-mesh for the density of states): 81 s on 16 vCPUs (AMD EPYC).", "Together these used 1.9 vCPU-hours."]}}